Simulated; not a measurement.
{"formula": "KInI2", "space_group": "P4/mmm", "property": "spin–orbit splittings at the band edges", "method": {"name": "r²SCAN with spin–orbit coupling", "program": "dft", "known_error": "In our tests on 11 semiconductors with no atom heavier than tellurium, r²SCAN's split-off energies were typically 5% under the measured ones (in Carrier and Wei, arXiv:cond-mat/0403409), while its gaps are usually too narrow, and its spin splittings have had only one test against measurement (Sakano et al., arXiv:1205.3005)."}, "notes": ["The bands, and so the gap, were made self-consistent with spin–orbit coupling, with no atom moved.", "The crystal has an inversion, which with time reversal keeps every level twofold, so no band's spins are split.", "The remaining notes are on the crystal's structure and ground state.", "The gap of a halide in r²SCAN+rVV10 is typically 25 to 35% too narrow, by our tests."], "structure": {"cell": {"a": 4.908, "c": 6.939}, "sites": [["K", "1a", 0, 0, 0], ["In", "1d", 0.5, 0.5, 0.5], ["I", "1b", 0, 0, 0.5], ["I", "1c", 0.5, 0.5, 0]], "relaxed_in": "r²SCAN+rVV10", "starting_structure": "a calculated one from the Open Quantum Materials Database"}, "values": {"r²SCAN_gap_without_the_coupling_eV": 1.64, "r²SCAN_gap_with_the_coupling_eV": 1.57, "valence_top_at": "R", "conduction_bottom_at": "R", "valence_spin_splitting_meV": 0, "valence_spin_splitting_coefficient_α_eV_Å": 0, "conduction_spin_splitting_meV": 0, "conduction_spin_splitting_coefficient_α_eV_Å": 0}, "ground_state": {"method": "r²SCAN+rVV10", "program": "dft", "energy_above_hull_meV_per_atom": 30, "magnetic_order": "none"}, "notes_on_the_results": {"notes": ["Without the coupling, neither edge is a threefold level that lies clear of the other bands, so no split-off energy is given."]}, "run_times": {"this_property": ["r²SCAN single point, 2 runs (4 atoms): 4 s (64 k-points) and 6 s (216 k-points) on 4 vCPUs (Intel Xeon).", "r²SCAN single point with band energies, 3 runs (4 atoms, 64 k-points): from 5 s (bands at 8 k-points) to 8 s (bands at 59 k-points) on 4 vCPUs (Intel Xeon), summing to 20 s.", "r²SCAN+SOC single point with band energies (4 atoms, 64 k-points, with a search for the band edges over many further k-points): 7 s on 16 vCPUs (Intel Xeon).", "Together these used 3.9 vCPU-minutes."]}}